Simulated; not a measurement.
{"formula": "V3S4", "space_group": "P6_3/m", "property": "plasma frequency and Fermi velocity", "method": {"name": "r²SCAN", "program": "The DFT code and BoltzTraP2 26.3.1", "known_error": "In our tests on 28 metals, its plasma frequencies missed the measured ones by 13% in the median and were mostly too high, most of all in the magnets Fe and FeSn, at 1.7 and 2.6 times the measured."}, "notes": ["BoltzTraP2 interpolated the bands from 632 irreducible k-points. The sums over the Fermi surface are at 300 K, without spin–orbit coupling, averaged over magnetic domains. The plasma frequency is Drude's, unscreened. All electrons are taken to have one mean free path λ, which isn't calculated. Correlations that make electrons heavier are left out.", "These are the figures of the magnetic order that is given, and can change much with that order.", "The remaining notes are on the crystal's structure and ground state.", "A real form can lie above another if it is made at high pressure or temperature. DFT can also misrank two forms, as r²SCAN puts rutile above anatase, and hcp Co above bcc.", "r²SCAN can give a metal moments that are too large, or that the real one lacks, and can choose the wrong order.", "r²SCAN's large moments on V made several metals' volumes over 5% too large in our tests."], "caution": "Some of these results are doubtful; see the notes after them.", "structure": {"cell": {"a": 9.297, "c": 3.442}, "sites": [["V", "6h", 0.4857, 0.1306, 0.25], ["S", "2c", "1/3", "2/3", 0.25], ["S", "6h", 0.3551, 0.3091, 0.25]], "relaxed_in": "r²SCAN", "starting_structure": "a measured one from the Crystallography Open Database"}, "values": {"plasma_frequency_eV": 0.22, "rms_fermi_velocity_1e5_m_per_s": 0.72, "resistivity_times_mean_free_path_1e-16_ohm_m2": 796, "lowest_plasma_frequency_eV": 0.2, "highest_plasma_frequency_eV": 0.25, "resistivity_times_mean_free_path_along_best_axis_1e-16_ohm_m2": 647, "resistivity_times_mean_free_path_along_worst_axis_1e-16_ohm_m2": 899}, "ground_state": {"method": "r²SCAN", "program": "dft", "energy_above_hull_meV_per_atom": 47, "magnetic_order": "antiferromagnetic"}, "notes_on_the_results": {"notes": ["The plasma frequency is 0.20 eV in the ab plane and 0.25 along c, with a root mean square of 0.22.", "The resistivity times λ is 899 × 10⁻¹⁶ Ω m² in the ab plane and 647 along c, with a harmonic mean of 796.", "A plasma frequency under 0.2 eV may be mostly the k-mesh's noise.", "In this method it has few carriers, whose number rests on a slight overlap of the bands, so these figures are only rough.", "The remaining notes are on the crystal's structure and ground state.", "Its volume ends 8% larger than in the measured structure from which it began, which is beyond the usual error.", "The crystal lies 47 meV per atom above another structure of this formula, a measured one (COD 1537894) in space group C2/m.", "A non-collinear magnetic order, of which none was calculated, is likely to be lower.", "In its magnetic order, a distortion strains the crystal by up to 0.8% and shifts atoms by up to 0.04 Å, which is averaged out in the structure that is given.", "The ground state's bands, in r²SCAN, touch or overlap only slightly, and that functional can close a real gap."]}, "run_times": {"this_property": ["r²SCAN single point with band energies, 6 runs (28 atoms, 324 k-points, spin-polarised): from 2.9 min (bands at 82 k-points) to 8.1 min (bands at 316 k-points) on 16 vCPUs, summing to 33 min.", "BoltzTraP2, band interpolation and Boltzmann transport, 3 runs (28 atoms, 18 bands): from 4 s (632 irreducible k-points) to 6 s (226 irreducible k-points) on 4 vCPUs (AMD EPYC), summing to 15 s.", "Together these used 8.9 vCPU-hours."]}}